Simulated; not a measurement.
{"formula": "BaCuFeF7", "space_group": "Cc", "property": "orbital make-up of the electronic states", "method": {"name": "r²SCAN+U (U = 3 eV on Cu and 2.5 eV on Fe), with Löwdin's projections of the states", "program": "our DFT code", "known_error": "In our tests on eleven compounds of Cr to Ni, VASP's U, which acts on other orbitals than our DFT code's, gave the d states 1 to 9 points more of the valence edge, in one made the lowest empty state another band's, and moved the d states' centre up by up to 0.4 eV and the anion's p down by up to 0.6 in the five where those were compared, while another choice of orbitals often changes a share by 10 to 60% of itself."}, "notes": ["Our DFT code projects the states on free atoms' orbitals, made orthogonal by Löwdin's method, and our own script averages over energy, so counts and shares are approximate.", "A shell's centre is the mean energy of the middle 80% of its filled states, over all its element's atoms, and its marks are the means around their 10% and 90% points. Its count includes its share of the bonds, so a formally empty shell has one too.", "What a shell has below the lowest energy that is counted, as in the 2s bands of N, O and F, is left out, so its count can be short.", "Energies are from the valence-band top, and states are counted down to −12 eV, or −17 for Ba 5p. A shell may have gaps between its marks, so its centre is a mean and needn't be a level. Weight in a distant band can pull a mark far out, and the centre too.", "The U lowers the filled states of the shell that it acts on and raises the empty ones, so these figures depend on its size.", "The shares of the highest filled and the lowest empty state are means over any states that are degenerate with them. Those within 0.3 eV can differ, since a flatter band nearby can outweigh that state.", "The rest of the states lies in shells that aren't named, such as most elements' outer s, or in no orbital, as between the atoms. Most metals' empty p shells aren't projected on, so their neighbours' counts and shares take in part of that weight.", "The empty d shell of Ba is projected on for the shares, and not for the counts.", "The d shell of Ba is wide enough to take in part of the neighbours' states, so its weight in the filled states can be too high.", "These states are calculated without spin–orbit coupling, which would split Ba 5p.", "The remaining notes are on the crystal's structure and ground state.", "A real form can lie above another if it is made at high pressure or temperature. DFT can also misrank two forms, as r²SCAN puts rutile above anatase, and hcp Co above bcc.", "In our tests on five chlorides and bromides, the gap in r²SCAN with a U was up to 1.5 eV too narrow. We have tested no fluoride, whose gap may be several eV too narrow.", "r²SCAN+U can choose the wrong magnetic order, or give one to a crystal that really has none.", "Where Cu is beyond divalent, the gap and the moments can be false: r²SCAN with a U gave both to LaCuO₃, whose films are paramagnetic metals (Wang et al., arXiv:2504.07369, 2025)."], "caution": "The crystal's structure or ground state is in some doubt; see the notes after the results.", "values": {"filled_shells": {"Ba 5p": {"electrons_per_atom": 6.0, "centre_eV": -9.74, "lower_mark_eV": -9.8, "upper_mark_eV": -8.7}, "Cu 3d": {"electrons_per_atom": 9.1, "centre_eV": -2.71, "lower_mark_eV": -4.9, "upper_mark_eV": -0.6}, "Fe 3d": {"electrons_per_atom": 5.5, "centre_eV": -6.07, "lower_mark_eV": -7.3, "upper_mark_eV": -2.2}, "F 2p": {"electrons_per_atom": 5.7, "centre_eV": -2.99, "lower_mark_eV": -5.1, "upper_mark_eV": -1.2}}, "shares_within_0.3_eV_of_the_valence_band_top_percent": {"Cu 3d": 54, "F 2p": 43, "the rest": 2}, "shares_within_0.3_eV_of_the_conduction_band_bottom_percent": {"Fe 3d": 79, "Cu 3d": 11, "F 2p": 9, "the rest": 1}, "shares_of_the_highest_filled_state_percent": {"Cu 3d": 53, "F 2p": 45, "Fe 3d": 1, "the rest": 1}, "shares_of_the_lowest_empty_state_percent": {"Fe 3d": 92, "F 2p": 6, "Cu 3d": 1, "the rest": 1}}, "structure": {"cell": {"a": 10.717, "b": 10.019, "c": 5.611, "beta": 118.92}, "sites": [["Ba", "4a", 0, 0.1832, 0], ["Cu", "4a", 0.1893, 0.4047, 0.6273], ["Fe", "4a", 0.3138, 0.111, 0.8549], ["F", "4a", 0.0092, 0.3176, 0.5199], ["F", "4a", 0.1265, 0.4249, 0.2321], ["F", "4a", 0.1309, 0.0449, 0.753], ["F", "4a", 0.2634, 0.2758, 0.9741], ["F", "4a", 0.2649, 0.2003, 0.5204], ["F", "4a", 0.3725, 0.4592, 0.7262], ["F", "4a", 0.3728, 0.0458, 0.2294]], "relaxed_in": "r²SCAN+U (U = 3 eV on Cu and 2.5 eV on Fe)", "starting_structure": "a calculated one from the Open Quantum Materials Database"}, "ground_state": {"method": "r²SCAN+U", "program": "our DFT code", "energy_above_hull_meV_per_atom": 11, "magnetic_order": "antiferromagnetic"}, "notes_on_the_results": {"notes": ["The highest energy at which Ba 5p holds most of the states is −9.58 eV, and the next band begins 2.20 eV above that.", "The remaining notes are on the crystal's structure and ground state.", "The crystal lies 11 meV per atom above another structure of this formula, one from the Materials Project in space group C2.", "The electrons with a U may settle in several states, and this is the lowest that a search found in this cell."]}, "run_times": {"this_property": ["Our DFT code, r²SCAN+U single point with density of states, 2 runs (40 atoms, 45 k-points, 360-point k-mesh for the density of states, spin-polarised): 10 min each on 16 vCPUs (AMD EPYC).", "Of these, the runs added for the analysis of the shells (methods run: r²SCAN+U) used 2.8 vCPU-hours.", "Of these, the runs added for the analysis of the band edges (methods run: r²SCAN+U) used 2.7 vCPU-hours.", "A calculation may also rest on runs that weren't added for it."]}}